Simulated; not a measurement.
{"step": "CH3NC(CH3)NCH* → CH3NC(CH3)N* + CH*", "face": "RuAl(100)", "about": "Part of a network of reactions for the thermal atomic layer deposition of RuAl on itself. The slab was cut from the crystal at rev-vdW-DF2's lattice (a = 2.993 Å), and is 8.8 Å thick, with its lowest 57% of atoms held and Al outermost. In rev-vdW-DF2 it had the lowest surface energy of 8 endings of 5 low-index faces that aren't polar, each in its smallest cell, at chemical potentials midway between those of the film's equilibria with its two neighbouring solids. In rev-vdW-DF2's tests of this slab with Cl, CO and an adatom, a finer k-mesh than the energies' moved an energy of adsorption by up to 0.02 eV (0.9%), a wider cell (where the site was the same) by 0.02 eV (0.9%), and more held layers by 0.02 eV (1.2%), where the percentages are of those energies' mean size.", "method": "Plane-wave PAW DFT in our DFT code. rev-vdW-DF2 made the structures and vibrations, from starts that learned potentials proposed, and r²SCAN+rVV10, optB88-vdW and RPBE are single points on those structures. optB88-vdW is close kin to rev-vdW-DF2, so their agreement shows little, and RPBE has no dispersion, so it binds large fragments too weakly. A star marks what is adsorbed. Each fragment is alone in its cell on a clean face, where a film that grows is crowded and rough. Energies are electronic, with no zero-point energy unless they say so. The slab is Al48Ru36, with its lowest 48 atoms held, in a cell of 1.07 nm² by 27.5 Å, with a dipole correction. Its k-mesh is 2×2 shifted for structures and 3×3 for energies, which are extrapolated from a Gaussian smearing of 0.2 eV. Each energy had a search for lower electronic states. rev-vdW-DF2's also tested for a magnet, and the other methods have spin only where it found one. Wavenumbers are with the slab held still, so by the reduced mass the stretch of a bond to one of its atoms is too low, by up to about half where that atom is much the lighter. Reactants and products are each at their lowest found, and apart, from runs that aren't among those timed here. Atoms count as bonded within 1.22 times the sum of their covalent radii plus 0.1 Å, and hollows of different stacking aren't told apart.", "search": "The learned potential PET-MAD began 18 scans and 40 guesses with the bonds half made, and refined the lowest, which it also tried at 24 other places. Another learned potential climbed from 32 copies of the lowest tops. DFT tried 2 of the lowest paths, and a lower one may exist. Moves between sites and conformers are taken to be faster than the step. One calculator jumped between all these structures, which is the likely cause of any warning on its trajectory's energy.", "known_errors": ["Against 15 barriers of small molecules on Ru, Rh, Ir and NiAl, derived from measurements (three are those of functionals that match molecular beams, one of them RPBE), the mean absolute error was 0.41 eV (46% of the mean size) in rev-vdW-DF2, 0.50 (55%) in r²SCAN+rVV10, 0.35 (39%) in optB88-vdW and 0.16 (18%) in RPBE. On average rev-vdW-DF2 put the 7 from the gas 0.56 eV (77%) too low, the 5 splittings on the surface 0.29 eV (31%) too low and the 3 recombinations 0.28 eV (22%) too high. In rev-vdW-DF2, 29 differences between them of over 0.2 eV (0.87 on average) were 58% off, and 86% had the right sign. So rev-vdW-DF2 missed our pass mark (0.2 eV and 25%, with differences under 50% off and 85% right in sign). RPBE met it. Trends between faces are barely tested. No measured case had a halogen, a precursor or a large ligand, or was on Mo or a silicide.", "A random 162 steps were searched again on PET-MAD alone, about three times as hard and from another seed. In rev-vdW-DF2 its top was over 0.1 eV lower (about 14% of a typical barrier) in 24, and that much higher in 11. Only 10 of the lower ones were converged saddles that lead to the products, and those were at most 0.5 eV lower.", "As a test of the program alone, VASP made r²SCAN+rVV10 single points on the same structures for 1099 steps of smaller fragments without spin. Its barriers differed from our DFT code's by a mean 0.004 eV (0.6% of their mean size), and by at most 0.03."], "outcome": "The top is a saddle that was converged on DFT's forces, with a negative curvature along its mode. DFT relaxations from its two sides gave the structures before and after it. Those could stop at 0.05 eV/Å, so either may be a shelf and no true minimum.", "top_above_the_reactants_eV": {"rev-vdW-DF2": 1.03, "r²SCAN+rVV10": 1.1, "optB88-vdW": 0.97, "RPBE": 0.91, "range": "0.19 eV, 19% of their mean size (0.13 eV without RPBE)"}, "reaction_energy_eV": {"rev-vdW-DF2": -0.21, "r²SCAN+rVV10": -0.15, "optB88-vdW": -0.28, "RPBE": -0.37, "range": "0.22 eV, 87% of their mean size (0.13 eV without RPBE)", "signs": "agree"}, "rates": {"about": "By transition-state theory, at kT/h over the highest in free energy of the top and the two sides, with no tunnelling, diffusion or count of equivalent paths. Where two fragments meet, a constant is per site, and is to be multiplied by both coverages. The adsorbate's atoms vibrate harmonically on a rigid slab, with imaginary modes and those under 50 cm⁻¹ raised to that, which understates the entropy of what is loosely bound.", "°C": [200, 300, 400], "forward": {"rev-vdW-DF2_zero_point_change_to_the_top_eV": -0.08, "rev-vdW-DF2_prefactor_over_the_top_at_300_°C_per_s": "2.3e+13", "log10_rate_constant_per_s": {"rev-vdW-DF2": [3.1, 5.0, 6.3], "r²SCAN+rVV10": [2.4, 4.4, 5.8], "optB88-vdW": [3.8, 5.5, 6.7], "RPBE": [4.4, 6.0, 7.2], "range": [2.0, 1.6, 1.4], "range_without_RPBE": [1.4, 1.1, 0.9]}}, "backward": {"rev-vdW-DF2_zero_point_change_to_the_top_eV": 0.02, "rev-vdW-DF2_prefactor_over_the_top_at_300_°C_per_s": "3.4e+12", "log10_rate_constant_per_s": {"rev-vdW-DF2": [-0.8, 1.5, 3.1], "r²SCAN+rVV10": [-1.0, 1.4, 3.0], "optB88-vdW": [-1.0, 1.4, 3.0], "RPBE": [-1.3, 1.1, 2.8], "range": [0.5, 0.4, 0.3], "range_without_RPBE": [0.2, 0.1, 0.1]}}}, "in_rev-vdW-DF2": {"apart": {"CH3NC(CH3)NCH*": "C to 3 Al and 1 Ru; N to 1 Al (×2)", "CH3NC(CH3)N*": "N to 1 Al; N to 2 Al", "CH*": "C to 4 Al and 1 Ru"}, "along_the_path": {"before": {"eV_against_the_top_on_the_structures_mesh": -1.05, "parting_C1–N3_Å": 1.45, "bonded": "C to 3 Al and 1 Ru; N to 1 Al (×2)"}, "top": {"eV_against_the_top_on_the_structures_mesh": 0.0, "parting_C1–N3_Å": 2.25, "bonded": "C to 3 Al and 1 Ru; N to 1 Al (×2)"}, "after": {"eV_against_the_top_on_the_structures_mesh": -0.78, "parting_C1–N3_Å": 3.5, "bonded": "C to 2 Al and 2 Ru; N to 1 Al (×2)"}}, "at_the_top": {"bonds_to_the_slab_Å": {"C1–Al(s)": [1.93, 2.26, 2.4], "C1–Ru(s)": [2.12], "N3–Al(s)": [1.85], "N9–Al(s)": [1.94]}, "own_bonds_Å": {"N3–C4": 1.31, "C4–C5": 1.51, "C4–N9": 1.36, "N9–C10": 1.46}, "bader_charge_e": -2.64, "bader_charges_e": {"C1": -1.26, "N3": -1.42, "C4": 1.04, "C5": 0.01, "N9": -1.36, "C10": 0.34}, "work_function_eV": {"clean": 3.36, "with_it": 3.43}, "d_band_centre_of_the_bonded_atoms_when_clean_eV": -1.24, "largest_move_of_a_slab_atom_Å": 0.22, "wavenumbers_cm-1": "255i 64 79 101 125 169 210 229 265 323 361 400 539 575 599 613 709 809 846 980 1002 1079 1082 1130 1303 1336 1396 1406 1414 1437 1441 1487 2855 2881 2931 2934 2959 2984 3058", "structure_Å": "C1 0.00 0.00 0.85; H2 0.25 0.60 1.75; N3 1.08 -1.61 1.98; C4 2.02 -0.98 2.64; C5 2.40 -1.49 4.02; H6 2.12 -0.77 4.80; H7 3.49 -1.65 4.10; H8 1.87 -2.43 4.21; N9 2.67 0.11 2.14; C10 3.56 0.87 3.00; H11 3.86 1.79 2.49; H12 3.07 1.17 3.94; H13 4.49 0.33 3.26; Ru(s) 0.53 -0.04 -1.19; Al(s) -1.69 -0.56 0.13; Al(s) 0.11 2.10 0.02; Al(s) 0.91 -2.13 0.22; Al(s) 2.61 0.35 0.22"}}, "doubts": ["Some of these results are doubtful; see the notes after them."], "notes_on_the_results": {"doubts": ["CH3NC(CH3)N* had the program's warning on its electronic state: density in vacuum."]}, "run_times": ["a search for a fragment's poses with the learned potential PET-MAD (97 atoms): 1,016 s on 16 vCPUs (Intel Xeon).", "a search for a step's saddles with the learned potential PET-MAD (97 atoms): 876 s on 16 vCPUs (AMD EPYC).", "rev-vdW-DF2 search for a saddle and its ends in our DFT code, with the learned potential PET-MAD choosing the steps (97 atoms): 482 s on 16 vCPUs (AMD EPYC).", "rev-vdW-DF2 relaxation of a slab in our DFT code (84 atoms): 28 s on 16 vCPUs (AMD EPYC).", "rev-vdW-DF2 single point on a slab in our DFT code, with a search for lower electronic states, 3 runs (84 to 97 atoms): 16 to 355 s each on 16 vCPUs (AMD EPYC, Intel Xeon).", "r²SCAN+rVV10 single point on a slab in our DFT code, with a search for lower electronic states, 2 runs (84 to 97 atoms): 105 to 118 s each on 16 vCPUs (AMD EPYC).", "optB88-vdW single point on a slab in our DFT code, with a search for lower electronic states, 2 runs (84 to 97 atoms): 30 to 79 s each on 16 vCPUs (AMD EPYC, Intel Xeon).", "RPBE single point on a slab in our DFT code, with a search for lower electronic states, 2 runs (84 to 97 atoms): 25 to 57 s each on 16 vCPUs (AMD EPYC, Intel Xeon).", "searches for saddles and their ends with a learned potential, and not DFT (97 atoms): 22 s on one shared H100.", "rev-vdW-DF2 force constants of an adsorbate by finite differences in our DFT code, 3 runs (97 atoms): 600 to 1,245 s each on 16 vCPUs (AMD EPYC, Intel Xeon)."]}